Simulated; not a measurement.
{"formula": "SrPtSi", "space_group": "P2_13", "property": "vacancy", "of": {"defect": "Pt vacancy", "charge": 0}, "method": {"name": "r²SCAN supercell, relaxed in a fixed cell", "program": "dft", "known_error": "In 25 pure metals the vacancy's energy was 0.3 eV from the measured one on average and up to 1.1 eV off; no alloy or metallic compound was checked, and of magnetic compounds only two oxides, whose O vacancies were 0.3 and 0.9 eV too high."}, "notes": ["It is in a supercell of 48 atoms that repeats every 11.3 Å.", "In the compound the chemical potential of Pt is at most its element's, and wherever it is lower, the vacancy costs less by as much.", "The values leave out spin–orbit coupling."], "structure": {"cell": {"a": 6.51}, "sites": [["Sr", "4a", 0.1184, 0.1184, 0.1184], ["Pt", "4a", 0.8385, 0.8385, 0.8385], ["Si", "4a", 0.409, 0.409, 0.409]], "relaxed_in": "r²SCAN", "starting_structure": "a calculated one from the Materials Project"}, "values": {"formation_energy_with_its_atom_put_in_its_element_eV": 3.54, "the_same_with_no_atom_moved_eV": 3.63, "element_as": "fcc Pt (space group Fm-3m)", "change_of_net_moment_muB": 0.0}, "ground_state": {"method": "r²SCAN", "program": "dft", "energy_above_hull_meV_per_atom": 0, "magnetic_order": "none"}, "notes_on_the_results": {"notes": ["Relaxing moves the nearest atoms: 3 Si by 0.07 Å inwards.", "A learned potential (PET-OMat) gave DFT its first guess, and found no other low minimum by pushing the atoms around this vacancy."]}, "run_times": {"this_property": ["The learned potential PET-OMat, relaxations of a supercell with a vacancy (47 atoms, 1 defect position): 36 s on 16 vCPUs (Intel Xeon).", "r²SCAN relaxation in a fixed cell, 2 runs (3×3×3 k-mesh): 30 s (48 atoms, 4 steps) and 34 s (47 atoms, 5 steps) on 16 vCPUs (AMD EPYC).", "r²SCAN single point, 4 runs (47 atoms): from 17 s (3×3×3 k-mesh) to 96 s (3×3×3 k-mesh, spin-polarised) on 16 vCPUs, summing to 3.8 min.", "r²SCAN single point, 2 runs (12 atoms): 10 s (108 k-points) and 24 s (500 k-points) on 4 vCPUs (AMD EPYC).", "Together these used 89 vCPU-minutes.", "Its runs, timed or not, include those on the perfect crystal, but not any shared ones behind its element's energy."]}}